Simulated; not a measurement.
{"formula": "In2O3", "crystal": "In2O3", "space_group": "Ia-3", "property": "how much a point defect lowers the lattice thermal conductivity", "of": {"defect": "Sb on In's site", "site": "8a (0, 0, 0)", "charge": 2, "unpaired_electrons": 0, "guest's_distance_from_that_site_in_r²SCAN_Å": 0.0, "masses_amu": {"Sb": 121.8, "In": 114.8}, "1e20_per_cm3_as_percent_of_the_atoms": 0.13}, "series": ["Defects on In's site in In2O3, at a charge of +2, as scatterers of heat", "Sb on In's site in In2O3, at each charge, as a scatterer of heat", "Sb on In's site in different crystals, at a charge of +2, as a scatterer of heat"], "method": {"programs": "VASP 6.6.1 for the forces, phono3py 4.13 for three-phonon scattering and the Boltzmann equation, FourPhonon 1.3 for four-phonon scattering, and our own scripts for the sum over the three lowest branches, isotope scattering (by Tamura's formula), relaxations, force constants and T-matrix", "steps": ["The defect's spin and starting structure were taken from a separate search of ours in VASP, among several structures. By that search's energies in r²SCAN, set against HSE06's band edges, this is its stable charge for Fermi levels from 0 to 2.5 eV above the valence-band top, in a gap of 2.61 eV.", "It was relaxed in r²SCAN in supercells of 80 and 160 sites, and from r²SCAN's structure in HSE06 and in PBEsol in 80, each at that method's own lattice constants, in a uniform background charge. Its distances and stretching constants are given for the large supercell in r²SCAN, and for the small one in the other two.", "In each of those, force constants were calculated for the guest and its first neighbours, and for any far-moved or spin-bearing atoms and their neighbours, by moves of ±0.02 Å, with symmetry used for equivalent atoms. In r²SCAN's small supercell that was done for the nearest 13 atoms, out to about the second neighbours, and every method takes the outer ones' part from there. HSE06 and PBEsol take the change from the small supercell to the large one from r²SCAN. Further out, to about 9 Å, the change in the force constants comes from the defect's strain and the pure crystal's third-order constants.", "Each phonon's rate of scattering is the T-matrix's, which holds to all orders for one defect in an endless crystal (after Mingo and others, 2010). It's averaged over the defect's orientations, multiplied by the concentration, and added to the phonon's other rates. A rate that is given for a frequency is a weighted mean over the phonons within about 12% of it, each scaled to it as the fourth power (or within about 20% and as the square, for the pure crystal's). So near a sharp resonance it can be far from the rate at that very frequency. Mass and bonds interfere, so their separate parts don't add up to the whole. A resonance here is a frequency at which one scattering channel's phase shift rises through an odd multiple of π/2, where that channel scatters as strongly as it can. It may be sharp or very broad, and is counted only if the shift goes on by at least 0.1π before it falls back. The shifts are found with the crystal's spectrum smoothed over about 0.2% of its highest frequency, so a resonance that needs a sharper feature of that spectrum, such as a flat band's edge, isn't counted. In 200 tests on coarser grids of frequencies and wavevectors, 96% gave the same result within 3%. In the others the lowest resonance moved by up to 60%, or was found on only one grid.", "The pure crystal was relaxed in each method, at 0 K and with no thermal expansion. HSE06's was relaxed in r²SCAN with the hybrid's change in the forces and stress added, as found in a supercell of 80 atoms.", "Its harmonic force constants come from moving each atom by ±0.02 Å, in r²SCAN in a supercell of 160 atoms. HSE06's and PBEsol's are those, plus the method's own difference from r²SCAN in 80 atoms. Each supercell has one k-point, away from Γ, and a cutoff of 420 eV. The dipoles' long-range part has VASP's Born charges in PBEsol, and the electronic permittivity in r²SCAN from our DFT code. It's multiplied by 1.06 in HSE06 and 0.88 in PBEsol, as fitted to their distant force constants.", "Its third- and fourth-order constants were fitted to the forces in small, randomly shaken supercells, in r²SCAN and in PBEsol. HSE06 has no fit of its own. It takes r²SCAN's, with the third order multiplied by 1.03, the ratio of the two methods' cubic forces in one shaken supercell.", "The conductivity is the lattice's alone, with three-phonon, four-phonon and natural isotope scattering, and is a mean over directions unless one is named. Relaxation times were summed over a mesh of 343 wavevectors, except in the three lowest branches, which our own script summed over 6,000 distinct ones that crowd towards Γ. There the three- and four-phonon rates are interpolated, with the three-phonon ones near Γ calculated on meshes two and four times as fine. For longer waves than were calculated, both are taken to fall as the square of the frequency. What the full solution of the Boltzmann equation adds to the relaxation times' result was taken from a mesh of 125 wavevectors, and the tunnelling between branches was added."], "known_error": "This method missed our pass mark against measurements at 300 K. For 11 impurities that give few free carriers, r²SCAN's added thermal resistivity is typically off by a factor of 1.6, either way, where the mark was 1.5. The worst three are off by 2.5 to 3, and the conductivity itself typically by 22%. Of 21 pairs of their samples that differ clearly, 15 are in the right order. A twelfth impurity gave no result. No oxide is in that check. It's much worse for dopants that give free carriers. For five in Si, 3C-SiC and GaN, the measured added resistivity is typically four times r²SCAN's, and can be far more, probably because the carriers' own scattering is left out. So these values aren't those of a crystal with that many free carriers. The change in the force constants is cut off beyond the nearest atoms, in every method alike. Against r²SCAN's own forces for a frozen sound wave, on ten dopants, that put the bonds' part of the scattering off by about 10% in the middle of the acoustic band, and by a typical factor of 1.5 (2.7 at worst) at the lowest frequencies tested, either way. Against published calculations of 12 defects, r²SCAN's added resistivity is within 40% for nine. For three shallow dopants it's about two to four times smaller than theirs, which we haven't explained."}, "results": {"r²SCAN": {"mean_conductivity_at_300_K_without_free_carriers_W_per_m_K": {"pure": 12.9, "1e17 per cm³": 12.9, "1e18 per cm³": 12.9, "1e19 per cm³": 12.8, "1e20 per cm³": 12.3, "1e21 per cm³": 9.81}, "defects_per_cm3_that_lower_it_by": {"a tenth": 2.7e+20, "half": "over 1e21"}, "with_1e20_defects_per_cm3": {"fall_at_300_K_percent": 4.4, "added_thermal_resistivity_at_300_K_m_K_per_kW": 3.6, "conductivity_at_300_K_with_part_of_the_scattering_W_per_m_K": {"the change of mass alone": 12.9, "the change of the bonds alone": 12.3}, "other_conductivities_W_per_m_K": {"at 200 K": {"pure": 22.4, "with_defects": 20.7}, "at 400 K": {"pure": 9.29, "with_defects": 9.0}, "at 600 K": {"pure": 6.12, "with_defects": 6.01}, "with boundaries that limit free paths to 20 nm, at 300 K": {"pure": 3.85, "with_defects": 3.66}, "with boundaries that limit free paths to 100 nm, at 300 K": {"pure": 6.41, "with_defects": 6.06}, "with boundaries that limit free paths to 1000 nm, at 300 K": {"pure": 10.1, "with_defects": 9.63}}, "below_which_half_of_the_heat_is_carried_by_relaxation_times_at_300_K": {"frequency_THz": {"pure": 1.6}, "free_path_nm": {"pure": 140}}, "mean_scattering_rates_of_phonons_at_300_K_per_ns": {"0.5 THz": {"by_the_defects": 0.0061, "by_their_mass_alone": 5.8e-05, "by_their_bonds_alone": 0.006, "in_the_pure_crystal": 4.0}, "1 THz": {"by_the_defects": 0.096, "by_their_mass_alone": 0.00095, "by_their_bonds_alone": 0.097, "in_the_pure_crystal": 14}, "1.5 THz": {"by_the_defects": 0.52, "by_their_mass_alone": 0.0054, "by_their_bonds_alone": 0.53, "in_the_pure_crystal": 30}, "2 THz": {"by_the_defects": 1.8, "by_their_mass_alone": 0.022, "by_their_bonds_alone": 1.8, "in_the_pure_crystal": 52}, "3 THz": {"by_the_defects": 17, "by_their_mass_alone": 0.4, "by_their_bonds_alone": 17, "in_the_pure_crystal": 110}, "4 THz": {"by_the_defects": 43, "by_their_mass_alone": 0.35, "by_their_bonds_alone": 44, "in_the_pure_crystal": 190}}}, "lowest_resonance": {"frequency_THz": 3.7}, "the_guest's_neighbours": [{"to": "6 O", "distance_Å": 2.01, "stretching_constant_eV_per_Å2": 9.1}], "In's_neighbours_in_the_pure_crystal": [{"to": "6 O", "distance_Å": 2.19, "stretching_constant_eV_per_Å2": 4.3}], "principal_stiffnesses_against_moving_that_atom_alone_eV_per_Å2": {"Sb": [26.9, 36.7, 36.7], "In in the pure crystal": [10.5, 19.1, 19.1]}}, "HSE06": {"mean_conductivity_at_300_K_without_free_carriers_W_per_m_K": {"pure": 12.3, "1e17 per cm³": 12.3, "1e18 per cm³": 12.3, "1e19 per cm³": 12.2, "1e20 per cm³": 11.8, "1e21 per cm³": 9.4}, "defects_per_cm3_that_lower_it_by": {"a tenth": 2.7e+20, "half": "over 1e21"}, "with_1e20_defects_per_cm3": {"fall_at_300_K_percent": 4.4, "added_thermal_resistivity_at_300_K_m_K_per_kW": 3.7, "conductivity_at_300_K_with_part_of_the_scattering_W_per_m_K": {"the change of mass alone": 12.3, "the change of the bonds alone": 11.7}, "other_conductivities_W_per_m_K": {"at 200 K": {"pure": 21.1, "with_defects": 19.6}, "at 400 K": {"pure": 8.93, "with_defects": 8.65}, "at 600 K": {"pure": 5.99, "with_defects": 5.88}, "with boundaries that limit free paths to 20 nm, at 300 K": {"pure": 3.85, "with_defects": 3.65}, "with boundaries that limit free paths to 100 nm, at 300 K": {"pure": 6.29, "with_defects": 5.94}, "with boundaries that limit free paths to 1000 nm, at 300 K": {"pure": 9.77, "with_defects": 9.28}}, "below_which_half_of_the_heat_is_carried_by_relaxation_times_at_300_K": {"frequency_THz": {"pure": 1.6}, "free_path_nm": {"pure": 130}}, "mean_scattering_rates_of_phonons_at_300_K_per_ns": {"0.5 THz": {"by_the_defects": 0.0061, "by_their_mass_alone": 5.4e-05, "by_their_bonds_alone": 0.0061, "in_the_pure_crystal": 4.2}, "1 THz": {"by_the_defects": 0.099, "by_their_mass_alone": 0.00089, "by_their_bonds_alone": 0.1, "in_the_pure_crystal": 14}, "1.5 THz": {"by_the_defects": 0.53, "by_their_mass_alone": 0.005, "by_their_bonds_alone": 0.54, "in_the_pure_crystal": 32}, "2 THz": {"by_the_defects": 1.9, "by_their_mass_alone": 0.02, "by_their_bonds_alone": 1.9, "in_the_pure_crystal": 55}, "3 THz": {"by_the_defects": 19, "by_their_mass_alone": 0.37, "by_their_bonds_alone": 19, "in_the_pure_crystal": 120}, "4 THz": {"by_the_defects": 53, "by_their_mass_alone": 0.34, "by_their_bonds_alone": 53, "in_the_pure_crystal": 210}}}, "lowest_resonance": {"frequency_THz": 3.8}, "the_guest's_neighbours": [{"to": "6 O", "distance_Å": 2.0, "stretching_constant_eV_per_Å2": 9.4}], "In's_neighbours_in_the_pure_crystal": [{"to": "6 O", "distance_Å": 2.18, "stretching_constant_eV_per_Å2": 4.2}], "principal_stiffnesses_against_moving_that_atom_alone_eV_per_Å2": {"Sb": [28.2, 38.5, 38.5], "In in the pure crystal": [10.6, 19.2, 19.2]}}, "PBEsol": {"mean_conductivity_at_300_K_without_free_carriers_W_per_m_K": {"pure": 12.2, "1e17 per cm³": 12.2, "1e18 per cm³": 12.2, "1e19 per cm³": 12.1, "1e20 per cm³": 11.7, "1e21 per cm³": 9.29}, "defects_per_cm3_that_lower_it_by": {"a tenth": 2.7e+20, "half": "over 1e21"}, "with_1e20_defects_per_cm3": {"fall_at_300_K_percent": 4.4, "added_thermal_resistivity_at_300_K_m_K_per_kW": 3.8, "conductivity_at_300_K_with_part_of_the_scattering_W_per_m_K": {"the change of mass alone": 12.2, "the change of the bonds alone": 11.7}, "other_conductivities_W_per_m_K": {"at 200 K": {"pure": 21.1, "with_defects": 19.6}, "at 400 K": {"pure": 8.81, "with_defects": 8.53}, "at 600 K": {"pure": 5.85, "with_defects": 5.74}, "with boundaries that limit free paths to 20 nm, at 300 K": {"pure": 3.67, "with_defects": 3.48}, "with boundaries that limit free paths to 100 nm, at 300 K": {"pure": 6.1, "with_defects": 5.77}, "with boundaries that limit free paths to 1000 nm, at 300 K": {"pure": 9.62, "with_defects": 9.14}}, "below_which_half_of_the_heat_is_carried_by_relaxation_times_at_300_K": {"frequency_THz": {"pure": 1.5}, "free_path_nm": {"pure": 130}}, "mean_scattering_rates_of_phonons_at_300_K_per_ns": {"0.5 THz": {"by_the_defects": 0.0072, "by_their_mass_alone": 6.3e-05, "by_their_bonds_alone": 0.0072, "in_the_pure_crystal": 4.2}, "1 THz": {"by_the_defects": 0.11, "by_their_mass_alone": 0.001, "by_their_bonds_alone": 0.12, "in_the_pure_crystal": 14}, "1.5 THz": {"by_the_defects": 0.6, "by_their_mass_alone": 0.0061, "by_their_bonds_alone": 0.62, "in_the_pure_crystal": 31}, "2 THz": {"by_the_defects": 2.1, "by_their_mass_alone": 0.026, "by_their_bonds_alone": 2.1, "in_the_pure_crystal": 56}, "3 THz": {"by_the_defects": 23, "by_their_mass_alone": 0.51, "by_their_bonds_alone": 23, "in_the_pure_crystal": 120}, "4 THz": {"by_the_defects": 42, "by_their_mass_alone": 0.4, "by_their_bonds_alone": 43, "in_the_pure_crystal": 190}}}, "lowest_resonance": {"frequency_THz": 3.6}, "the_guest's_neighbours": [{"to": "6 O", "distance_Å": 2.03, "stretching_constant_eV_per_Å2": 8.5}], "In's_neighbours_in_the_pure_crystal": [{"to": "6 O", "distance_Å": 2.19, "stretching_constant_eV_per_Å2": 4.2}], "principal_stiffnesses_against_moving_that_atom_alone_eV_per_Å2": {"Sb": [24.7, 34.1, 34.1], "In in the pure crystal": [9.8, 18.2, 18.2]}}}, "agreement": "At 300 K, 1e20 of these defects per cm³ lower the mean conductivity by 4.4% in r²SCAN, 4.4% in HSE06 and 4.4% in PBEsol. So the methods agree closely on the added resistivity, whose largest value is 1.05 times the smallest. Beside that of the In that it replaces, the guest's mean stiffness is 106% higher in r²SCAN, 115% higher in HSE06 and 102% higher in PBEsol. In every method the change of the bonds alone scatters more than that of mass. The lowest resonance is at 3.7 THz in r²SCAN, 3.8 THz in HSE06 and 3.6 THz in PBEsol.", "structure": {"host": {"cell_in_Å": {"r²SCAN": {"a": 10.176}, "HSE06": {"a": 10.151}, "PBEsol": {"a": 10.17}}, "sites_in_r²SCAN": [["In", "8a", 0.0, 0.0, 0.0], ["In", "24d", 0.2838, 0.0, 0.25], ["O", "48e", 0.0954, 0.1402, 0.6321]], "starting_structure": "a measured one from the Crystallography Open Database"}, "the_guest's_place_in_r²SCAN_as_fractions_of_the_cell": [0.0, 0.0, 0.0], "nearby_atoms_in_r²SCAN_in_Å_from_the_guest_with_x_along_a_and_y_in_the_plane_of_a_and_b": [["Sb", 0.0, 0.0, 0.0], ["O", 0.83, -1.32, -1.27], ["O", -1.27, 0.83, -1.32], ["O", -1.32, -1.27, 0.83], ["O", -0.83, 1.32, 1.27], ["O", 1.27, -0.83, 1.32], ["O", 1.32, 1.27, -0.83], ["In", 2.21, 0.01, -2.57], ["In", -2.21, -0.01, 2.57], ["In", -2.57, 2.21, 0.01], ["In", 2.57, -2.21, -0.01], ["In", 0.01, -2.57, 2.21], ["In", -0.01, 2.57, -2.21]]}, "notes": {"on all the methods": ["These values are for this defect alone, spread at random, with no clusters or precipitates. The higher concentrations may be far more than the crystal can dissolve.", "A charged defect comes with free carriers or with other defects that balance its charge, and their own scattering is left out, as is any heat that carriers conduct. For a shallow dopant, the free carriers can scatter more than the dopant does.", "The charge's pull on the ions is included only within the supercell. In 16 tests in r²SCAN, carrying it on to 11 Å by Coulomb's law typically raised the added resistivity by about 10% (from −4 to +21%), so it's probably a little low here, unless other charges screen that pull. The rates at the lowest frequencies typically rose by half, and at most nearly threefold, while some others fell. In 56 more tests it moved the lowest resonance by over 10% in about a tenth, and at most by a factor of two.", "Spin–orbit coupling is left out.", "In r²SCAN, the added resistivity at 1e20 per cm³ changes by 2.9% without the finest mesh of wavevectors, by relaxation times, and by 1.9% if the second neighbours' own force constants come from the strain alone.", "The pure crystal's own force constants and scattering rates were calculated once beforehand, in 3,267 core-hours, which the runs below leave out.", "VASP prints its BRMIX warning once in a charged cell's first, rough run, since that starts from neutral atoms' density. That one is harmless."]}, "run_times": ["r²SCAN relaxation in VASP (80 atoms): 847 s on 16 vCPUs (AMD EPYC).", "r²SCAN force constants in VASP (80 atoms): 2,551 s on 16 vCPUs (AMD EPYC).", "the change in the force constants, and the supercell's stability, 4 runs: 2 to 3 s each on 4 vCPUs (AMD EPYC, Intel Xeon).", "r²SCAN relaxation in VASP (160 atoms): 1,226 s on 32 vCPUs (Intel Xeon).", "r²SCAN force constants in VASP, 2 runs (160 atoms): 2,428 to 2,726 s each on 32 vCPUs (AMD EPYC, Intel Xeon).", "the T-matrix, and the Boltzmann equation in phono3py, 3 runs: 268 to 298 s each on 16 vCPUs (AMD EPYC).", "the scattering's phase shifts, for any resonances, 3 runs: 87 to 97 s each on 16 vCPUs (Intel Xeon).", "HSE06 relaxation in VASP (80 atoms): 785 s on 32 vCPUs (Intel Xeon).", "HSE06 force constants in VASP, 2 runs (80 atoms): 1,535 to 2,019 s each on 32 vCPUs (AMD EPYC).", "PBEsol relaxation in VASP (80 atoms): 197 s on 16 vCPUs (Intel Xeon).", "PBEsol force constants in VASP (80 atoms): 654 s on 16 vCPUs (AMD EPYC)."]}